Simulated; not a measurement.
{"formula": "TlBaSBr", "space_group": "R3m", "property": "refractive index and optical absorption", "method": {"name": "r²SCAN+rVV10 by independent particles, moved to HSE06's gap, without excitons, local fields, phonons or spin–orbit coupling", "program": "dft", "known_error": "In our tests on 54 crystals with direct gaps over 1.2 eV, it missed the refractive index measured below the gap by 3% on average, while Abbe numbers were about a quarter too high, and absorption near the edge was often only half the measured."}, "notes": ["Local fields would lower the index and the absorption most for light polarised perpendicular to its layers. In our tests on four layered semiconductors, that index less the one within the layers was 0.2 to 0.6 too high, so a large birefringence may be half the real one, and a small one many times too small or of the wrong sign. If p, d or f levels of Tl form a band edge, spin–orbit coupling mixes them, which can shrink the spread between polarisations.", "The onsets share the error of HSE06's gap. In our tests on 150 semiconductors to which it gave 1 to 4 eV, HSE06 missed the measured gap by 0.3 eV on average, and was up to about 1 eV too narrow in ionic ones.", "In our tests on five halides of Tl or Pb, HSE06's gap with the coupling was 0.4 to 1.0 eV narrower than the measured one.", "Coordinates of k are in the reciprocal axes of the conventional cell.", "The remaining notes are on the crystal's structure and ground state.", "Without spin–orbit coupling, the gap in r²SCAN+rVV10 of a halide of Tl or Pb is typically about 10% too narrow.", "With spin–orbit coupling a gap in r²SCAN+rVV10 is usually too narrow, so it needn't be nearer the real one than the gap without."], "caution": "Some of these results are doubtful; see the notes after them.", "structure": {"cell": {"a": 4.519, "c": 23.769}, "sites": [["Tl", "3a", 0, 0, 0], ["Ba", "3a", 0, 0, 0.1921], ["S", "3a", 0, 0, 0.5944], ["Br", "3a", 0, 0, 0.776]], "relaxed_in": "r²SCAN+rVV10", "starting_structure": "a calculated one from the Alexandria database"}, "values": {"refractive_index_at_long_wavelengths": 2.16, "electronic_permittivity": 4.67, "refractive_index_at_589_nm": 2.27, "refractive_index_at_589_nm_by_polarisation": {"across c": 2.28, "along c": 2.26}, "birefringence_at_long_wavelengths": 0.017, "birefringence_at_589_nm": 0.024, "abbe_number": 14, "onset_of_direct_absorption_at_1_per_μm_eV": 3.68, "onset_above_band_gap_eV": 0.25, "onset_of_direct_absorption_at_10_per_μm_eV": 3.95, "direct_absorption_at_589_nm_per_μm": 0, "efficiency_of_an_ideal_solar_cell_0.5_μm_thick_by_direct_absorption_percent": 0.9}, "ground_state": {"method": "r²SCAN+rVV10", "program": "dft", "energy_above_hull_meV_per_atom": 63, "magnetic_order": "none"}, "notes_on_the_results": {"notes": ["Every transition is moved up by 0.40 eV, which makes the least direct gap 3.42 eV, as in HSE06. That is also its band gap.", "The transition across r²SCAN+rVV10's least direct gap, at the zone-boundary point k = (0, 0, 1.5), is allowed: its Kane energy 2|p|²/m is 1.47 eV, as a mean over polarisations (0.00 across c and 4.4 along c).", "Some polarisation reaches 1 per μm at 3.46 eV, and at 3.86 eV all of them do, a spread of 0.41 eV. By axis, it is first reached at 3.86 eV across c and 3.46 eV along c.", "Up to 10 eV, the mean ε₂, smoothed by 0.1 eV, has peaks of 12 at 4.8 eV, 8.3 at 6.0 eV and 3.8 at 8.2 eV.", "Spin–orbit coupling, which is left out, narrows the least direct gap by 0.15 eV, and may move the onsets by as much."]}, "run_times": {"this_property": ["HSE06 single point with band energies (4 atoms, 32 k-points, bands at 1 k-point): 10 s on 16 vCPUs (Intel Xeon).", "r²SCAN+rVV10 single point with independent-particle optics (4 atoms, 108 k-points, 48 bands, k·p interpolation between the k-points): 28 s on 4 vCPUs (Intel Xeon).", "r²SCAN+rVV10 single point with independent-particle optics (4 atoms, 108 k-points, 1 k-point for the optics, 16 empty bands): 25 s on 4 vCPUs (Intel Xeon).", "Together these used 6.2 vCPU-minutes."]}}